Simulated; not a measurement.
{"formula": "Li2ZnW2O8", "space_group": "P-1", "property": "refractive index and optical absorption", "method": {"name": "r²SCAN by independent particles, moved to HSE06's gap, without excitons, local fields, phonons or spin–orbit coupling", "program": "dft", "known_error": "In our tests on 54 crystals with direct gaps over 1.2 eV, it missed the refractive index measured below the gap by 3% on average, while Abbe numbers were about a quarter too high, and absorption near the edge was often only half the measured."}, "notes": ["If p, d or f levels of W form a band edge, spin–orbit coupling mixes them, which can brighten a weak or forbidden transition, though not one that parity forbids, and can shrink the spread between polarisations.", "The onsets share the error of HSE06's gap. In our tests on 35 oxides of early transition metals to which it gave over 4 eV, HSE06's gap was always wider than the measured one, mostly an edge of absorption, by 1.0 eV on average.", "Coordinates of k are in the reciprocal axes of the conventional cell.", "The remaining notes are on the crystal's structure and ground state.", "In a wide-gap oxide of Ti, V, Nb, Ta, Mo or W, the gap in r²SCAN is typically 0 to 15% below the measured edge of absorption, by our tests."], "structure": {"cell": {"a": 4.915, "b": 5.641, "c": 5.871, "alpha": 108.65, "beta": 91.88, "gamma": 115.9}, "sites": [["Li", "2i", 0.4742, 0.9327, 0.2538], ["Zn", "1a", 0, 0, 0], ["W", "2i", 0.2356, 0.4639, 0.6654], ["O", "2i", 0.0144, 0.7498, 0.19], ["O", "2i", 0.0529, 0.7216, 0.6648], ["O", "2i", 0.4541, 0.2764, 0.5449], ["O", "2i", 0.4666, 0.2398, 0.0795]], "relaxed_in": "r²SCAN", "starting_structure": "a calculated one from the Open Quantum Materials Database"}, "values": {"refractive_index_at_long_wavelengths": 2.11, "electronic_permittivity": 4.45, "refractive_index_at_589_nm": 2.16, "refractive_index_at_589_nm_by_polarisation": {"at 32° from c": 2.1, "at 28° from a": 2.18, "at 59° from b": 2.21}, "birefringence_at_long_wavelengths": 0.106, "birefringence_at_589_nm": 0.118, "abbe_number": 30, "onset_of_direct_absorption_at_1_per_μm_eV": 5.17, "onset_above_band_gap_eV": 0.3, "onset_of_direct_absorption_at_10_per_μm_eV": 5.35, "direct_absorption_at_589_nm_per_μm": 0, "efficiency_of_an_ideal_solar_cell_0.5_μm_thick_by_direct_absorption_percent": 0.0}, "ground_state": {"method": "r²SCAN", "program": "dft", "energy_above_hull_meV_per_atom": 0, "magnetic_order": "none"}, "notes_on_the_results": {"notes": ["Every transition is moved up by 1.18 eV, which makes the least direct gap 4.99 eV, as in HSE06. The band gap in HSE06 is 4.86 eV, and without phonons nothing is absorbed between the two.", "The transition across r²SCAN's least direct gap, at a point near k = (−0.55, 0.33, 0.19), is weak: its Kane energy 2|p|²/m is 0.03 eV, as a mean over polarisations. The first transition at that point whose mean Kane energy is 1 eV or more lies 2.48 eV higher.", "Some polarisation reaches 1 per μm at 5.12 eV, and at 5.27 eV all of them do, a spread of 0.16 eV. The first polarisation lies at 40° from a and the last at 52° from a, 88° apart.", "Up to 12 eV, the mean ε₂, smoothed by 0.1 eV, has peaks of 8.0 at 6.7 eV and 4.7 at 10.8 eV."]}, "run_times": {"this_property": ["HSE06 single point with band energies (13 atoms, 48 k-points, bands at 8 k-points): 17 s on 16 vCPUs (Intel Xeon).", "r²SCAN single point with independent-particle optics (13 atoms, 120 k-points, 60-point k-mesh for the optics, 90 bands, k·p interpolation between the k-points): 80 s on 4 vCPUs (Intel Xeon).", "r²SCAN single point with independent-particle optics (13 atoms, 120 k-points, 1 k-point for the optics, 31 empty bands): 31 s on 4 vCPUs (Intel Xeon).", "Together these used 12 vCPU-minutes."]}}